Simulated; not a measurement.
{"material": "amorphous SiO₂/largely crystalline HfO₂ with an oxide layer of 50% Mg and 50% Po, at 10.9×10¹⁴ cations/cm²", "family": "thinner and thicker dipole layers between amorphous silica and largely crystalline hafnia", "design": {"dopant": "Mg", "codopant": "Po", "share": 50, "cations": 12}, "added_cations_1e14_per_cm2": {"Mg": 5.44, "Po": 5.44}, "method": "Learned potentials made this structure. NEP89 quenched the two films, and PET-MAD relaxed them, and then, with every mass set to 25 u, melted the middle of the stack at 5000 K, held it at 3200 K for 4.5 ps, cooled it to 1400 K in 9 ps and then to 100 K, and relaxed it. r²SCAN at 500 eV (PAW, Γ point, dipole correction) then relaxed it for up to 12 steps, towards 0.12 eV/Å. Atoms tagged 0 stayed where the potentials put them, and those tagged 2 moved as one body. The undoped stacks' and crystalline oxides' values were calculated beforehand in the DFT code, with the same PAW files. A threshold shift is the vacuum step of a blank, which is the same stack with a layer of HfO₂, less this stack's. The blank's layer has as many cations as this one. What HSE06 adds to the blank is taken from a blank with eight. No cell was tested for whether bonds still join the silica to the hafnia.", "check_against_measurements": "At this dose the method failed its check. With La, Al and Y, mean shifts from the blank were 0.37 V off, where predicting no shift gives 0.29, though the three came out in the measured order. From the stack with no layer, which wasn't the check's zero, they were 0.20 V off. The measured values were interpolated or scaled from other doses, and the other elements and quantities are unchecked at this one. Measured with Mg alone, in other stacks: −0.2 V (Ritzenthaler et al., ICICDT 2015) and −0.5 V (Sato et al., VLSI Symposium 2008), both at unknown doses. No measured shift was compared for Po.", "limits": "There is no silicon channel, gate metal or fixed charge, and the layer was put at the interface by hand. The potentials have no explicit long-range electrostatics. PET-MAD's energies favour large dipoles more than r²SCAN's do, so it probably exaggerates differences between layers. The slab's free faces can set its gap. The melt's height is fixed by an assumed volume for each oxide, which the added thickness mostly repeats.", "note": "This is one small glass. Its step scatters from glass to glass by 0.6 to 1.2 V, depending on the layer, so only the mean of many is a prediction. A state's shares are as the DFT code divides it among the atoms, and another division would give other shares.", "zero_of_the_shifts": "The blank only adds HfO₂ to HfO₂, which should shift nothing, yet its vacuum step lies 0.41 ± 0.05 V from that of the stack with no layer, for an unknown cause. So the zero of these shifts is unsure by about that much, and those from the blank were mostly more negative than the measured ones.", "threshold_shift_of_all_cells_V": {"mean": -0.661, "standard_error": 0.072, "cells": 127, "mean_from_the_stack_with_no_layer": -0.252}, "r2SCAN": {"vacuum_step_hafnia_less_silica_eV": -1.215, "slab_gap_eV": 3.619, "highest_filled_state_shares": {"Si": 0.03, "O": 0.92, "Hf": 0.01, "Mg": 0.0, "Po": 0.05}, "lowest_empty_state_shares": {"Si": 0.02, "O": 0.5, "Hf": 0.02, "Mg": 0.01, "Po": 0.46}, "threshold_shift_V": -0.505, "largest_force_left_eV_per_angstrom": 0.537, "dopants": {"Mg": {"effective_coordination_number": 4.52, "oxygen_bond_angstrom": 2.055, "share_of_its_oxygens_on_Si": 0.65, "share_of_its_oxygens_on_Hf": 0.35}, "Po": {"effective_coordination_number": 3.95, "oxygen_bond_angstrom": 2.108, "share_of_its_oxygens_on_Si": 0.59, "share_of_its_oxygens_on_Hf": 0.14}}, "Si_O_Si_bridges": 36, "oxygens_on_one_Si": 25, "O_O_bonds": 0}, "structure_from_the_learned_potentials": {"cell_angstrom": [10.5, 10.5, 30.0], "elements": "Si O O Si Si O O O O Si O O O Si O Si O Si O O O O Si O Si Si Si Si O O Si O O O Si Si Si Si O O O O Si O O O Si O O O O O O O O Si O O O O O O O O O Si O Si O Si O Si O O O Hf O O Hf O Hf Hf Hf O O Hf Hf O Hf O O O Hf O Hf O O O O O Hf Hf O O Hf O Hf O O O O O O Hf Hf O O Hf O O O O O Hf O Hf O O O Hf O Hf O O O Hf Hf O O Hf O O O O Mg Po Mg O O O O O Po Mg O O O Po O O Mg Po O O O Mg O O Po Mg Po O O O", "tags": "011110101110101011011100011100110011010010000101001111111101111000100001212211212121211222211211112122212211112111122122121122222212211212112121111111111111111111111111111111", "positions_angstrom": [[6.169, 8.598, 8.516], [0.569, 0.246, 14.234], [9.647, 2.853, 10.088], [9.997, 9.561, 10.473], [7.727, 2.573, 13.943], [3.147, 6.063, 6.757], [8.291, 3.933, 14.639], [7.966, 6.501, 6.013], [5.24, 8.353, 9.798], [0.122, 8.669, 17.575], [1.726, 4.353, 17.306], [3.481, 0.656, 8.177], [6.106, 3.031, 13.906], [1.668, 5.991, 7.447], [5.079, 6.362, 11.489], [1.436, 3.488, 6.148], [4.082, 2.779, 16.397], [10.448, 9.482, 13.464], [7.749, 8.847, 8.707], [5.423, 0.753, 17.491], [5.008, 1.407, 10.167], [0.793, 8.094, 13.423], [9.06, 3.06, 6.493], [9.16, 4.525, 7.138], [2.323, 1.757, 8.364], [8.78, 3.478, 11.325], [6.338, 5.288, 11.01], [1.595, 7.48, 10.264], [2.502, 4.258, 5.135], [5.231, 5.897, 5.357], [8.296, 7.471, 9.471], [7.038, 5.423, 12.586], [0.892, 1.212, 8.886], [1.892, 6.64, 8.927], [4.582, 7.832, 11.144], [0.315, 3.474, 17.525], [6.396, 6.218, 6.501], [3.972, 1.392, 17.222], [6.425, 4.864, 7.438], [9.197, 1.808, 7.527], [7.562, 4.18, 10.596], [5.918, 7.503, 7.356], [6.14, 3.351, 6.861], [2.119, 2.193, 6.812], [5.834, 2.175, 7.931], [2.958, 2.842, 9.449], [3.899, 4.96, 5.784], [2.968, 7.836, 11.016], [10.445, 3.09, 5.553], [4.702, 3.563, 6.112], [7.921, 1.227, 14.837], [8.982, 8.976, 13.932], [9.908, 4.348, 12.108], [8.298, 2.345, 12.427], [0.43, 5.858, 19.347], [4.214, 2.806, 10.558], [5.138, 4.124, 10.582], [9.316, 0.282, 9.672], [7.493, 2.953, 5.978], [2.267, 2.286, 14.344], [7.152, 6.507, 10.065], [0.847, 8.874, 9.869], [0.785, 6.455, 11.248], [9.209, 6.753, 8.345], [0.376, 6.528, 6.526], [5.028, 0.92, 8.595], [9.073, 8.205, 10.714], [9.854, 1.72, 9.009], [5.696, 10.062, 8.095], [9.309, 6.097, 6.896], [1.32, 4.409, 7.508], [3.956, 9.788, 13.394], [7.374, 10.202, 23.048], [3.962, 9.223, 19.45], [2.12, 2.466, 24.813], [5.624, 3.837, 23.338], [2.625, 6.652, 16.031], [9.058, 8.841, 21.254], [3.876, 6.421, 24.441], [7.405, 8.81, 19.14], [2.123, 3.836, 23.34], [5.8, 10.088, 19.038], [9.123, 9.088, 23.34], [3.288, 1.358, 18.772], [5.626, 5.276, 24.864], [7.333, 2.237, 20.633], [0.348, 7.302, 20.813], [7.372, 7.676, 22.856], [0.376, 6.423, 24.441], [0.371, 7.675, 22.856], [9.123, 7.717, 24.814], [5.713, 8.804, 21.203], [2.192, 10.194, 19.524], [5.625, 0.026, 24.863], [2.228, 4.955, 19.582], [2.25, 1.093, 21.053], [9.657, 4.613, 17.39], [9.075, 6.279, 21.029], [2.12, 7.716, 24.816], [9.148, 3.59, 21.125], [2.123, 9.087, 23.342], [7.375, 6.422, 24.44], [3.868, 7.675, 22.857], [6.483, 7.554, 14.869], [0.374, 1.173, 24.438], [0.373, 10.2, 23.05], [0.372, 2.078, 20.816], [5.61, 6.315, 20.786], [10.31, 8.376, 19.182], [4.158, 5.001, 14.531], [0.37, 2.424, 22.854], [5.205, 8.474, 17.475], [0.025, 2.127, 16.722], [9.064, 4.885, 19.464], [7.36, 7.479, 20.754], [9.123, 0.026, 24.864], [3.867, 2.424, 22.855], [5.669, 4.996, 19.227], [0.375, 4.952, 23.051], [2.124, 0.025, 24.864], [2.128, 3.612, 21.15], [5.621, 2.467, 24.809], [2.192, 6.34, 21.09], [3.916, 7.562, 20.694], [2.126, 5.274, 24.865], [3.874, 1.173, 24.439], [9.121, 2.467, 24.81], [3.874, 4.951, 23.05], [5.621, 7.717, 24.812], [9.124, 3.838, 23.338], [7.317, 3.657, 19.203], [7.374, 1.174, 24.437], [3.873, 10.2, 23.05], [9.043, 1.081, 21.054], [0.36, 3.272, 19.168], [5.623, 9.088, 23.339], [3.911, 2.327, 20.662], [7.369, 2.427, 22.853], [5.633, 3.534, 21.202], [9.097, 10.103, 19.598], [9.125, 5.276, 24.864], [7.679, 0.892, 18.887], [7.374, 4.953, 23.048], [1.983, 8.839, 21.081], [0.623, 5.875, 16.353], [10.016, 6.287, 12.84], [1.382, 1.139, 15.746], [10.322, 10.13, 11.954], [10.221, 7.51, 16.591], [3.705, 6.27, 19.083], [2.725, 10.398, 12.51], [4.86, 0.431, 14.07], [6.866, 7.512, 16.968], [4.276, 2.39, 14.36], [7.494, 6.174, 19.085], [5.61, 5.522, 17.216], [0.846, 5.562, 14.259], [2.809, 6.615, 14.031], [7.365, 9.627, 16.256], [1.712, 9.039, 17.737], [3.337, 8.777, 16.573], [6.424, 5.093, 14.477], [9.671, 9.98, 17.463], [3.456, 8.708, 14.537], [3.023, 0.348, 16.426], [8.502, 0.86, 16.781], [5.563, 1.073, 20.467], [3.978, 3.776, 19.205], [7.05, 9.661, 14.29], [3.701, 4.754, 16.592], [1.674, 1.643, 12.576], [4.88, 8.888, 12.367], [0.381, 0.568, 19.442], [3.521, 2.613, 12.049]]}, "structure_after_r2SCAN": {"cell_angstrom": [10.5, 10.5, 30.0], "elements": "Si O O Si Si O O O O Si O O O Si O Si O Si O O O O Si O Si Si Si Si O O Si O O O Si Si Si Si O O O O Si O O O Si O O O O O O O O Si O O O O O O O O O Si O Si O Si O Si O O O Hf O O Hf O Hf Hf Hf O O Hf Hf O Hf O O O Hf O Hf O O O O O Hf Hf O O Hf O Hf O O O O O O Hf Hf O O Hf O O O O O Hf O Hf O O O Hf O Hf O O O Hf Hf O O Hf O O O O Mg Po Mg O O O O O Po Mg O O O Po O O Mg Po O O O Mg O O Po Mg Po O O O", "tags": "011110101110101011011100011100110011010010000101001111111101111000100001212211212121211222211211112122212211112111122122121122222212211212112121111111111111111111111111111111", "positions_angstrom": [[6.169, 8.598, 8.516], [0.726, 0.318, 14.185], [9.71, 2.877, 10.077], [10.008, 9.581, 10.462], [7.725, 2.75, 13.871], [3.147, 6.063, 6.757], [8.321, 4.095, 14.55], [7.966, 6.501, 6.013], [5.182, 8.366, 9.746], [0.076, 9.261, 17.352], [1.884, 4.825, 17.296], [3.481, 0.656, 8.177], [6.114, 3.218, 13.766], [1.668, 5.991, 7.447], [5.036, 6.34, 11.401], [1.436, 3.488, 6.148], [4.328, 3.113, 16.243], [10.548, 9.568, 13.436], [7.749, 8.847, 8.707], [5.693, 1.127, 17.406], [5.018, 1.414, 10.162], [0.873, 8.17, 13.396], [9.06, 3.06, 6.493], [9.16, 4.525, 7.138], [2.323, 1.757, 8.364], [8.86, 3.552, 11.298], [6.365, 5.33, 10.957], [1.581, 7.495, 10.25], [2.502, 4.258, 5.135], [5.231, 5.897, 5.357], [8.309, 7.492, 9.464], [7.034, 5.589, 12.531], [0.892, 1.212, 8.886], [1.892, 6.64, 8.927], [4.558, 7.817, 11.087], [0.484, 3.897, 17.36], [6.396, 6.218, 6.501], [4.229, 1.73, 17.067], [6.425, 4.864, 7.438], [9.197, 1.808, 7.527], [7.648, 4.274, 10.588], [5.918, 7.503, 7.356], [6.14, 3.351, 6.861], [2.119, 2.193, 6.812], [5.834, 2.175, 7.931], [2.981, 2.857, 9.419], [3.899, 4.96, 5.784], [2.944, 7.854, 11.023], [10.445, 3.09, 5.553], [4.702, 3.563, 6.112], [7.812, 1.38, 14.746], [9.07, 9.088, 13.891], [10.0, 4.399, 12.104], [8.348, 2.433, 12.389], [0.507, 6.367, 19.137], [4.258, 2.845, 10.507], [5.225, 4.129, 10.479], [9.295, 0.297, 9.674], [7.493, 2.953, 5.978], [2.384, 2.386, 14.268], [7.123, 6.558, 10.008], [0.837, 8.882, 9.829], [0.772, 6.498, 11.251], [9.209, 6.753, 8.345], [0.376, 6.528, 6.526], [5.028, 0.92, 8.595], [9.071, 8.231, 10.72], [9.854, 1.72, 9.009], [5.696, 10.062, 8.095], [9.309, 6.097, 6.896], [1.32, 4.409, 7.508], [4.06, 9.915, 13.228], [7.424, 10.716, 22.872], [3.918, 9.607, 19.226], [2.17, 2.98, 24.638], [5.674, 4.352, 23.162], [2.657, 7.051, 16.009], [9.141, 9.287, 21.076], [3.926, 6.935, 24.265], [7.476, 9.233, 19.006], [2.174, 4.35, 23.164], [5.816, 10.424, 19.06], [9.173, 9.602, 23.165], [3.447, 1.714, 18.564], [5.677, 5.79, 24.688], [7.392, 2.687, 20.5], [0.419, 7.795, 20.638], [7.423, 8.19, 22.681], [0.426, 6.937, 24.265], [0.421, 8.189, 22.68], [9.174, 8.232, 24.638], [5.759, 9.316, 20.976], [2.187, 10.669, 19.341], [5.676, 0.54, 24.688], [2.306, 5.434, 19.419], [2.306, 1.573, 20.828], [9.809, 5.036, 17.175], [9.159, 6.736, 20.823], [2.171, 8.23, 24.64], [9.204, 4.072, 20.968], [2.173, 9.601, 23.166], [7.426, 6.937, 24.264], [3.919, 8.189, 22.682], [6.517, 7.674, 14.704], [0.424, 1.688, 24.262], [0.424, 10.715, 22.874], [0.409, 2.568, 20.661], [5.682, 6.8, 20.692], [10.524, 8.948, 19.004], [4.207, 5.353, 14.499], [0.42, 2.938, 22.678], [5.251, 8.758, 17.407], [0.48, 2.562, 16.559], [9.166, 5.307, 19.285], [7.45, 7.914, 20.602], [9.174, 0.54, 24.688], [3.918, 2.938, 22.679], [5.739, 5.407, 19.196], [0.426, 5.466, 22.875], [2.175, 0.539, 24.689], [2.169, 4.091, 20.956], [5.671, 2.982, 24.634], [2.24, 6.831, 20.931], [3.945, 8.015, 20.549], [2.177, 5.789, 24.69], [3.924, 1.688, 24.263], [9.171, 2.982, 24.634], [3.924, 5.465, 22.875], [5.672, 8.231, 24.636], [9.174, 4.352, 23.162], [7.409, 4.083, 19.044], [7.425, 1.688, 24.261], [3.923, 10.714, 22.875], [9.104, 1.554, 20.94], [0.312, 3.746, 19.011], [5.674, 9.602, 23.164], [3.956, 2.78, 20.48], [7.42, 2.941, 22.678], [5.686, 4.05, 20.994], [9.158, 10.586, 19.476], [9.175, 5.79, 24.688], [7.663, 1.3, 18.865], [7.425, 5.467, 22.872], [2.03, 9.341, 20.922], [0.716, 6.363, 16.384], [10.086, 6.276, 12.885], [1.545, 1.227, 15.728], [10.399, 10.186, 11.911], [10.273, 8.008, 16.448], [3.819, 6.706, 18.976], [2.843, 10.524, 12.337], [5.066, 0.528, 13.801], [6.836, 7.748, 16.818], [4.372, 2.44, 14.254], [7.534, 6.592, 18.94], [5.673, 5.863, 17.105], [0.936, 5.718, 14.274], [2.828, 6.916, 14.006], [7.242, 9.762, 16.014], [1.631, 9.848, 17.31], [3.426, 9.133, 16.476], [6.415, 5.261, 14.409], [9.478, 10.47, 17.323], [3.52, 8.955, 14.441], [3.428, 0.672, 16.156], [7.804, 0.98, 16.78], [5.592, 1.539, 20.377], [4.039, 4.205, 19.007], [7.127, 9.781, 14.053], [3.822, 5.031, 16.542], [1.771, 1.745, 12.549], [4.924, 8.871, 12.291], [0.406, 1.085, 19.27], [3.561, 2.719, 11.992]]}, "run_times": ["melt and quench of 2 cells with the learned potential PET-MAD, 64 runs (174 atoms): 2,159 to 5,844 s each on 4 vCPUs (AMD EPYC, Intel Xeon).", "r²SCAN relaxation, 128 runs (174 atoms): 508 to 2,954 s each on 16 vCPUs (AMD EPYC, Intel Xeon).", "HSE06 single point, 4 runs (174 atoms): 959 to 1,443 s each on 16 vCPUs (AMD EPYC)."]}